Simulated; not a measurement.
{"formula": "Zr6BCl14", "space_group": "Cmce", "property": "Bader charges", "method": {"name": "r²SCAN, with Bader's analysis of the density", "program": "our DFT code", "known_error": "In our tests on over 100 crystals, our DFT code's and VASP's mean charges of an element differed by 0.01 e in the median, and by about 0.3 e at most, in perchlorates, where our DFT code's match a calculation with all the electrons."}, "notes": ["Sites are numbered by element in the order of the structure's list, and are given only where an element's atoms differ by 0.05 e or more.", "A Bader charge is not an oxidation state: in a salt it's usually smaller, and in an alloy it also counts how the atoms share the space.", "Our own script averages the atoms' charges, and gives any maximum of the density on a bond between two like atoms of a non-metal or metalloid to those atoms.", "The remaining notes are on the crystal's structure and ground state.", "r²SCAN can choose the wrong magnetic order, or give one to a crystal that really has none."], "caution": "The crystal's structure or ground state is in some doubt; see the notes after the results.", "values": {"mean_charges_e": {"Zr": 1.98, "B": -2.3, "Cl": -0.68}, "charges_of_unlike_sites_e": {"Cl1": -0.65, "Cl2": -0.72, "Cl3": -0.73, "Cl4": -0.67, "Cl5": -0.67}, "mean_basin_volumes_Å3": {"Zr": 13.2, "B": 16.8, "Cl": 29.3}}, "structure": {"cell": {"a": 14.332, "b": 12.751, "c": 11.624}, "sites": [["Zr", "8f", 0, 0.1504, 0.1096], ["Zr", "16g", 0.1187, 0.0707, 0.8834], ["B", "4a", 0, 0, 0], ["Cl", "8d", 0.2519, 0, 0], ["Cl", "8e", 0.25, 0.3481, 0.25], ["Cl", "8f", 0, 0.1592, 0.7405], ["Cl", "16g", 0.1223, 0.0866, 0.2497], ["Cl", "16g", 0.1233, 0.2433, 0.992]], "relaxed_in": "r²SCAN", "starting_structure": "a measured one from the Crystallography Open Database"}, "ground_state": {"method": "r²SCAN", "program": "our DFT code", "energy_above_hull_meV_per_atom": 0, "magnetic_order": "ferromagnetic", "kind_of_order_is_decided_in_this_method": false}, "notes_on_the_results": {"notes": ["The basins leave out 5% of the cell, where the density is under 0.001 electrons per bohr³.", "The remaining notes are on the crystal's structure and ground state.", "In r²SCAN, a gap as narrow as this crystal's is often half the real one, or less."]}, "run_times": {"this_property": ["Our DFT code, r²SCAN single point with Bader charges (42 atoms, 36 k-points, spin-polarised): 1.9 min on 16 vCPUs (Intel Xeon)."]}}